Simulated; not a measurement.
{"title": "A matched pair for the selective deposition of Ru: Ru(C₆H₆)(chd), with SiMe₃(NMe₂) as the inhibitor, on TiN(100) and on SiO₂", "precursor": "Ru(C₆H₆)(chd) [(benzene)(1,3-cyclohexadiene)ruthenium]", "inhibitor": "SiMe₃(NMe₂) [(dimethylamino)trimethylsilane]", "co-reactant": "H₂ [hydrogen]", "series": ["Selective deposition: each precursor, after SiMe₃(NMe₂) [(dimethylamino)trimethylsilane], on two surfaces. The first is bare TiN(100), and the second is amorphous SiO₂ with 4.1 OH per nm²", "Selective deposition: Ru(C₆H₆)(chd) [(benzene)(1,3-cyclohexadiene)ruthenium], after each inhibitor, on two surfaces. The first is bare TiN(100), and the second is amorphous SiO₂ with 4.1 OH per nm²"], "method": "Plane-wave PAW DFT, on periodic slabs. Learned potentials quenched any glass and proposed the poses and paths, and r²SCAN+rVV10 refined the lowest, so it gives the structures, bond lengths and charges. The other functionals' energies are single points on those structures, with hybrids only where the slab has a gap. A lower pose or path may exist, and only a few sorts of first reaction were searched. On a layer those were up to three sorts at what is left of the surface, and one attack on the inhibitor.", "known_errors": "Such calculations failed our test of whether they predict a measured selectivity. A kinetic rule, which we fixed beforehand, turned their energies into a call of growth on one surface, on the other, or with no selectivity. It was right for 22 of 50 published cases (44%), where always saying “no selectivity” is right for 25. Of the 25 selective cases it got 6 and had 3 backwards, and it called 9 of the other 25 selective. Where all the functionals agreed it was right for 19 of 38. On 24 further cases it got 11, as does that same guess. This tests the slabs, the energies and that rule together, and says nothing of any one energy's accuracy. The simpler comparisons of rates that are given here weren't tested themselves, and neither they nor the methods' agreement should be read as a forecast of whether or where a film grows. Each surface is one small, ideal patch, which is taken to stay as it is. A rate is that of the most reactive site that was found, however scarce, so a face with few such sites can seem as reactive as one with many. Steps, grain boundaries, dirt, later reactions, the precursor's decomposition in the gas and the growth of nuclei are left out, so a ratio of first steps' rates isn't a film's selectivity. This method's transition states missed our check against measurements: r²SCAN+rVV10 put 18 of 19, mostly of small molecules on silicon and metals, lower against the gas than experiments do, and was off by 0.38 eV on average (76% of their mean size, or 3.7 decades in a rate at 250 °C), and rev-vdW-DF2 by 0.30 eV (59%). A second check judged r²SCAN+rVV10's mean errors by pass marks that we fixed beforehand. Its measurements are mostly of small molecules, and its desorptions mostly of weakly bound ones, near 200 K. The 55 free-energy barriers to desorption from metals were 22% off, mostly too high, which passes, but is no better than guessing one value for all (rev-vdW-DF2 was 30% off, mostly too low, and misses). Without Au and Ag r²SCAN+rVV10's error is 32%, which would miss. The 31 on bare oxides and graphite were 18% off, which passes (rev-vdW-DF2 was 29% off, and misses). The 20 prefactors of desorption were 1.5 decades off, mostly too high, which only just passes, but is no better than guessing one value for all. The 16 free-energy barriers to a first reaction on metals were 26% off, mostly too low, which misses (rev-vdW-DF2 was 26% off, mostly too low, and misses). The 14 free-energy barriers to a layer's decomposition on metals were 51% off, mostly too high, which misses, and is no better than guessing one value for all (rev-vdW-DF2 was 50% off, and misses). The worst was four times too high, in a perfect layer that left its fragments no free site, and 3 more layers gave no value. The 10 chances that a precursor reacts at a collision were 4.2 decades off, too high in 8, which misses, and is no better than guessing one value for all (rev-vdW-DF2 was 4.0 decades off, too high in 8, and misses). About half of those references are our estimates from the dose that saturates a face, whereas the calculation is for its best site. The 12 chances that H₂ or CH₄ reacts at a collision with a metal were 1.6 decades off, too high in 12, which passes (rev-vdW-DF2 was 1.0 decades off, too high in 10, and passes). The 43 full layers' densities were 27% off, which misses. On metals the outcome was right for 42 of 43 molecules that react on heating, and 18 of 27 that leave whole, which misses. Another 5 of its slowest cases hadn't ended. No rate was checked for a precursor of Mo, Ru or Hf, on a native oxide, or for any precursor on a layer. The SiO₂ slab isn't in its lowest form. The values here count from the slab as it was prepared, unless they say otherwise.", "definitions": "Energies are electronic ones, in eV, with no zero-point term. A binding energy, a top and a reaction energy count from the surface and the molecule apart, and are negative where they lie lower. A reaction's top is its highest saddle, or what stands in for one, and its products may lie higher still. Its barrier is that top above the whole molecule's bound state, as it's given. No barrier was searched between that state and the gas or a path's start, so the desorption barrier is taken as the binding's size. A reaction's values are those of the site where its path was followed, and its product may lie lower at another. A table of the fastest reaction's rates takes each method's own fastest at each temperature. Where an earlier saddle is given, though, it does lie between the gas and the bound state, and the top is the highest after it. But on a layer each reaction's way in from the gas was followed too, and gives the top where it's the harder step. A layer's loss counts from the intact layer, with any co-reactant apart. It's that of one of the better-held molecules, so a weaker one may go sooner, and the last ones later. A method that has no value for it is given r²SCAN+rVV10's in the fates. Those and the uptakes are a freshly dosed layer's, before any co-reactant. A star marks what is bound to the surface, and ·H a molecule or ligand that has taken up a hydrogen.", "rates": {"about": "Rates are by transition-state theory, from each named method's energies on r²SCAN+rVV10's structures, with a value for each temperature. The spread is the range of the methods' logarithms. rev-vdW-DF2 and optB88-vdW are close kin, so their agreement shows little. Gases are ideal, with their translation, rigid rotation, symmetry number and spin. Calculated vibrations are r²SCAN+rVV10's harmonic ones, of the whole molecule and of the surface's light atoms that it engages. A small imaginary one counts as real, and any under 50 cm⁻¹ is raised to that. Estimated vibrations come from a rule of ours, which turns a gas's rigid motions into soft vibrations and is fitted to calculated ones, so their prefactors are only typical ones. On 919 calculated states, most of them outside that fit, it misses the free energy's thermal part by 12% on average (about 13-fold in a rate at 280 °C), and by far more with bulky ligands, so it's shifted to match a like calculated state where there is one. For a bulky precursor that is bonded or reacting on an insulator's layer, that shift instead comes from fits of ours to how tightly its structure is held, made on about 4,000 calculated states. With each face left out in turn, they miss those states' thermal part by 5% on average (about threefold in a rate at 250 °C). They're less sure in the most crowded states, and at a top that is no saddle. Every site is taken to cover 0.2 nm², to match the calculated one, to ignore its neighbours and to trap each molecule that strikes it while it's empty. Desorption follows from that by detailed balance. Where an earlier saddle lies between the gas and the bound molecule, desorption has to cross that too. “At once” marks a constant over kT/h, about 10¹³ s⁻¹, where this theory fails and no spread is given. A reaction's rate is how fast an unreacted site is converted for good, if that were its only reaction. A product can fall back until its by-product leaves, or until a further step uses it up, which is assumed to take a second. Only the time that a site spends unreacted is counted, so a rate can exceed that step's. A layer's group that leaves as a molecule counts as lost only once it's in the gas. An H atom that splits off an arriving molecule on a metal is assumed not to return. The rate includes the wait for a molecule, so it can't exceed the collisions, and methods that all reach that limit may still differ on the barrier. Tunnelling, other conformers and a weakly bound molecule's free gliding are left out, so the spread isn't the whole error. These are single steps on an ideal face, and not rates of growth.", "celsius": [150, 250, 350], "pressures_Pa": {"precursor": 10, "inhibitor": 100, "co-reactant": 100}}, "surfaces": {"TiN(100)": {"is": "bare TiN(100)", "work_function_eV": {"r²SCAN+rVV10": 2.79}}, "SiO₂": {"is": "amorphous SiO₂ with 4.1 OH per nm²", "note": "This is one patch of 1.5 nm² of one glass, whose sites differ from each other and from other patches'. It has strained small rings, and hollows about 5 Å deep.", "slab's_band_edges_from_the_vacuum_eV": {"r²SCAN+rVV10": {"highest_filled": -8.15, "lowest_empty": -1.93}, "HSE06-D3(BJ)": {"highest_filled": -9.09, "lowest_empty": -1.75}}}}, "precursor_on_the_clean_surfaces": {"TiN(100)": {"cell": "1.16 nm², 104 atoms before the gas, 3×3 k-points and 510 eV", "doubts": ["Some of these results are doubtful; see the notes after them."], "whole_molecule": {"held_by": "1 bond between its Ru and the face's N, 1 bond between its H and the face's Ti and 2 bonds between its C and the face's Ti", "shortest_distances_Å": {"its Ru to the face's N": 2.07, "its H to the face's Ti": 1.95, "its C to the face's Ti": 2.53}, "its_most_stretched_bond": "Ru–C, by 78%", "bader_charge_of_the_bound_molecule_e": -0.66, "binding_energy_eV": {"rev-vdW-DF2": -0.9, "optB88-vdW": -1.15}, "vibrations": "calculated"}, "fastest_reaction_by_r²SCAN+rVV10_at_250_C": {"equation": "Ru(C₆H₆)(chd) → Ru(chd)* + C₆H₆*, and then C₆H₆ leaves to the gas", "doubts": ["Some of these results are doubtful; see the notes after them."], "sort": "scission of its Ru–C₆H₆ bond", "lengths_at_its_top_Å": {"Ru–C, parting": 2.79}, "barrier_eV": {"r²SCAN+rVV10": 0.23, "rev-vdW-DF2": 0.21, "optB88-vdW": 0.17, "spread": "0.06 eV (26%)"}, "reaction_energy_with_the_by_product_in_the_gas_eV": {"r²SCAN+rVV10": -0.97, "rev-vdW-DF2": -0.82, "optB88-vdW": -1.03, "spread": "0.21 eV (22%)"}, "desorption_barrier_of_the_by_product_eV": {"r²SCAN+rVV10": 0.9, "rev-vdW-DF2": 0.73, "optB88-vdW": 0.89, "spread": "0.17 eV (19%)"}, "vibrations": "calculated", "log10_prefactor_per_second_at_250_C": 13.7, "notes_on_the_results": {"doubts": ["Its path starts from a form in which a ring has slipped on its metal. The one way there that DFT traced has a saddle above the rest of its path, at about +0.16 eV in r²SCAN+rVV10. The bound molecule lies behind that too, so it counts in the rate from the gas, but not in the barrier from there. Another way might be lower.", "Its by-product was taken away and the rest relaxed. A short scan of any bond that held it met nothing harder than the reaction itself, but no saddle was searched for, so the rate is an upper limit."]}}, "notes_on_the_results": {"doubts": ["The bound molecule has a bond far longer than in the gas (Ru–C, by 78%), so it's only loosely called whole. Its binding, and the barriers that count from it, are those of a molecule that has already opened or partly come apart."]}}, "SiO₂": {"cell": "1.45 nm², 101 atoms before the gas, 1×1 k-points and 540 eV", "whole_molecule": {"held_by": "no bond or hydrogen bond, going by distances", "shortest_distances_Å": {"its C to the face's H": 2.11}, "bader_charge_of_the_bound_molecule_e": 0.08, "binding_energy_eV": {"r²SCAN+rVV10": -1.08, "rev-vdW-DF2": -0.96, "optB88-vdW": -1.28, "HSE06-D3(BJ)": -1.19, "ωB97M-V": -1.16, "spread": "0.32 eV (30%)"}, "vibrations": "calculated", "desorption": {"log10_prefactor_per_second_at_250_C": 17.9, "log10_rate_constant_per_second": {"r²SCAN+rVV10": [6.6, 8.8, 10.2], "rev-vdW-DF2": [8.0, 9.9, 11.2], "optB88-vdW": [4.2, 6.8, 8.6], "HSE06-D3(BJ)": [5.3, 7.7, 9.3], "ωB97M-V": [5.6, 8.0, 9.6], "spread": [3.8, 3.1, 2.6]}}}, "fastest_reaction_by_r²SCAN+rVV10_at_250_C": {"equation": "O–H* + Ru(C₆H₆)(chd) → O–Ru(C₆H₆)(chd·H)*", "doubts": ["Its top is the highest structure on the lowest way through all that DFT's search calculated, and may be no true saddle.", "Some of these results are doubtful; see the notes after them."], "sort": "addition of the face's O–H to its chd ligand and its Ru", "lengths_at_its_top_Å": {"O–H, parting": 1.34, "H–C, forming": 1.45, "Ru–O, forming": 3.23}, "bader_charge_of_the_gas's_atoms_at_its_end_e": 0.79, "barrier_eV": {"r²SCAN+rVV10": 0.31, "rev-vdW-DF2": 0.26, "optB88-vdW": 0.26, "HSE06-D3(BJ)": 0.36, "ωB97M-V": 0.37, "spread": "0.11 eV (35%)"}, "reaction_energy_eV": {"r²SCAN+rVV10": -1.37, "rev-vdW-DF2": -1.22, "optB88-vdW": -1.64, "HSE06-D3(BJ)": -1.33, "ωB97M-V": -1.46, "spread": "0.42 eV (31%)"}, "vibrations": "calculated", "log10_prefactor_per_second_at_250_C": 12.4, "notes_on_the_results": {"doubts": ["An approximate top stands in for its transition state, so its rate is rough. By r²SCAN+rVV10 at 250 °C its product mostly falls back, so its rate rests on the assumed further step, and would be higher if that is quicker."]}}, "other_reactions": [{"equation": "O–H* + Ru(C₆H₆)(chd) → O–Ru(chd)(C₆H₆·H)*", "doubts": ["Some of these results are doubtful; see the notes after them."], "r²SCAN+rVV10": {"reaction_energy_eV": -0.51}, "notes_on_the_results": {"doubts": ["At 250 °C its product mostly falls back.", "Another proposed path, which might be lower, came to nothing in DFT.", "A path with a saddle 0.33 eV lower was passed over, for its poorer product or its other stages.", "Its reaction energy is that of a lower form of the product, to which no way was calculated."]}}, {"equation": "Ru(C₆H₆)(chd) → Ru(C₆H₆)* + chd, with further changes of bonds", "doubts": ["Its rate, and any one energy for its whole equation, let the by-product leave as the product takes its settled form, which has more bonds to the face. No barrier to that was searched for, so the rate is an upper limit."], "r²SCAN+rVV10": {"reaction_energy_with_the_by_product_in_the_gas_eV": 1.05}, "notes_on_the_results": {"doubts": ["Bonds other than its own changed too, and the energies include that."]}}]}}, "inhibitor_on_the_clean_surfaces": {"TiN(100)": {"cell": "1.16 nm², 104 atoms before the gas, 3×3 k-points and 510 eV", "whole_molecule": {"held_by": "1 bond between its N and the face's Ti", "shortest_distances_Å": {"its N to the face's Ti": 2.53}, "its_most_stretched_bond": "Si–N, by 3%", "bader_charge_of_the_bound_molecule_e": -0.07, "binding_energy_eV": {"r²SCAN+rVV10": -1.21, "rev-vdW-DF2": -0.98, "optB88-vdW": -1.16, "spread": "0.23 eV (19%)"}, "vibrations": "calculated", "desorption": {"log10_prefactor_per_second_at_250_C": 19.3, "log10_rate_constant_per_second": {"r²SCAN+rVV10": [6.1, 8.7, 10.4], "rev-vdW-DF2": [8.9, 10.9, 12.2], "optB88-vdW": [6.8, 9.2, 10.8], "spread": [2.8, 2.2, 1.8]}}}, "fastest_reaction_by_r²SCAN+rVV10_at_250_C": {"equation": "SiMe₃(NMe₂) → C₅H₁₄NSi* + H*, by C–H scission, on the face's metal atoms", "doubts": ["Some of these results are doubtful; see the notes after them."], "sort": "scission of one of its C–H bonds on the face's metal atoms", "lengths_at_its_top_Å": {"C–H, parting": 1.67}, "bader_charge_of_the_gas's_atoms_at_its_end_e": -1.1, "barrier_eV": {"r²SCAN+rVV10": 1.55, "rev-vdW-DF2": 1.55, "optB88-vdW": 1.56, "spread": "0.01 eV (1%)"}, "top_eV": {"r²SCAN+rVV10": 0.33, "rev-vdW-DF2": 0.57, "optB88-vdW": 0.41, "spread": "0.24 eV (73%)"}, "vibrations": "calculated", "log10_prefactor_per_second_at_250_C": 12.3, "notes_on_the_results": {"doubts": ["By r²SCAN+rVV10 at 250 °C its H could return within a second, so its rate holds only if that H is carried off."]}}, "log10_rate_of_the_fastest_reaction_per_site_per_second": {"r²SCAN+rVV10": [-4.5, -4.0], "rev-vdW-DF2": [-7.8, -6.7, -5.9], "optB88-vdW": [-5.9, -4.6]}, "other_reactions": [{"equation": "SiMe₃(NMe₂) → C₅H₁₄NSi* + H*, by C–H scission, with the H going to the face's N", "notes_on_the_results": {"doubts": ["At 250 °C its product mostly falls back."]}}, {"equation": "SiMe₃(NMe₂) → SiMe₃* + NMe₂*", "r²SCAN+rVV10": {"top_eV": 0.04}, "notes_on_the_results": {"doubts": ["At 250 °C its product mostly falls back."]}}]}, "SiO₂": {"cell": "1.45 nm², 101 atoms before the gas, 1×1 k-points and 540 eV", "whole_molecule": {"held_by": "1 hydrogen bond between its N and the face's H", "shortest_distances_Å": {"its N to the face's H": 1.61}, "its_most_stretched_bond": "Si–N, by 3%", "bader_charge_of_the_bound_molecule_e": 0.12, "binding_energy_eV": {"r²SCAN+rVV10": -1.08, "rev-vdW-DF2": -1.06, "optB88-vdW": -1.3, "HSE06-D3(BJ)": -1.18, "ωB97M-V": -1.06, "spread": "0.24 eV (22%)"}, "vibrations": "calculated", "desorption": {"log10_prefactor_per_second_at_250_C": 18.4, "log10_rate_constant_per_second": {"r²SCAN+rVV10": [6.5, 8.8, 10.3], "rev-vdW-DF2": [6.8, 9.0, 10.5], "optB88-vdW": [4.0, 6.7, 8.6], "HSE06-D3(BJ)": [5.4, 7.9, 9.6], "ωB97M-V": [6.9, 9.1, 10.6], "spread": [2.9, 2.4, 2.0]}}}, "fastest_reaction_by_r²SCAN+rVV10_at_250_C": {"equation": "O–H* + SiMe₃(NMe₂) → O–SiMe₃* + HNMe₂", "doubts": ["Some of these results are doubtful; see the notes after them."], "sort": "exchange of its NMe₂ with the face's O–H", "lengths_at_its_top_Å": {"O–H, parting": 2.16, "H–N, forming": 1.02, "Si–O, forming": 1.93}, "barrier_eV": {"r²SCAN+rVV10": 0.45, "rev-vdW-DF2": 0.48, "optB88-vdW": 0.43, "HSE06-D3(BJ)": 0.54, "ωB97M-V": 0.38, "spread": "0.16 eV (36%)"}, "top_eV": {"r²SCAN+rVV10": -0.64, "rev-vdW-DF2": -0.59, "optB88-vdW": -0.87, "HSE06-D3(BJ)": -0.64, "ωB97M-V": -0.68, "spread": "0.28 eV (44%)"}, "reaction_energy_with_the_by_product_in_the_gas_eV": {"r²SCAN+rVV10": -0.99, "rev-vdW-DF2": -0.92, "optB88-vdW": -1.02, "HSE06-D3(BJ)": -1.01, "ωB97M-V": -1.0, "spread": "0.10 eV (10%)"}, "desorption_barrier_of_the_by_product_eV": {"r²SCAN+rVV10": 0.51, "rev-vdW-DF2": 0.47, "optB88-vdW": 0.66, "HSE06-D3(BJ)": 0.54, "ωB97M-V": 0.54, "spread": "0.19 eV (37%)"}, "vibrations": "calculated", "log10_prefactor_per_second_at_250_C": 12.1, "notes_on_the_results": {"doubts": ["An approximate top stands in for its transition state, so its rate is rough.", "Its top is a saddle that a separate search of ours found, and wasn't converged again here."]}}, "log10_rate_of_the_fastest_reaction_per_site_per_second": {"r²SCAN+rVV10": [4.4, 3.3, 2.6], "rev-vdW-DF2": [3.8, 2.8, 2.2], "optB88-vdW": [5.2, 5.1, 4.4], "HSE06-D3(BJ)": [4.1, 3.3, 2.6], "ωB97M-V": [4.8, 3.7, 2.9], "spread": [1.4, 2.3, 2.2]}}}, "inhibitor_layers": {"TiN(100)": {"form": "a layer of SiC₅H₁₄N from SiMe₃(NMe₂), held by C–Ti and N–Ti bonds (SiMe₃(NMe₂) → SiC₅H₁₄N* + ½ H₂)", "doubts": ["Some of these results are doubtful; see the notes after them."], "molecules_in_the_cell": 4, "molecules_per_nm2": 2.2, "height_Å": 5.5, "bonds_to_the_face": {"C–Ti": {"for_each_molecule": 1.0, "mean_Å": 2.22}, "N–Ti": {"for_each_molecule": 1.0, "mean_Å": 2.41}}, "share_of_the_face_hidden_from_above": 0.92, "widest_opening_from_above_Å": 1.5, "widest_opening_with_one_missing_Å": 5.3, "energy_of_adding_the_first_eV": {"r²SCAN+rVV10": -0.99, "rev-vdW-DF2": -0.67, "optB88-vdW": -0.88, "spread": "0.32 eV (32%)"}, "notes_on_the_results": {"doubts": ["By r²SCAN+rVV10 this form wouldn't be taken up in 100 s at 100 Pa and then stay for a second, between 100 and 300 °C, so the layer may not form.", "The program warned of the cell with 1 molecule (density in vacuum).", "The program warned of the cell with 2 molecules (density in vacuum).", "The program warned of the cell with 3 molecules (density in vacuum).", "The program warned of the cell with 4 molecules (density in vacuum).", "The program warned of the cell with 5 molecules (density in vacuum).", "The program warned of the layer with a hole (density in vacuum)."]}}, "SiO₂": {"form": "a layer of SiC₃H₉ from SiMe₃(NMe₂), held by Si–O bonds, in place of some of the face's H (SiMe₃(NMe₂) + H* → SiC₃H₉* + C₂H₇N)", "molecules_in_the_cell": 4, "molecules_per_nm2": 2.8, "height_Å": 3.1, "bonds_to_the_face": {"Si–O": {"for_each_molecule": 1.0, "mean_Å": 1.67}}, "share_of_the_face_hidden_from_above": 0.79, "widest_opening_from_above_Å": 3.2, "widest_opening_with_one_missing_Å": 5.1, "face's_protons_left_in_the_cell": {"O–H": 2}, "energy_of_adding_the_first_eV": {"r²SCAN+rVV10": -1.06, "rev-vdW-DF2": -0.97, "optB88-vdW": -1.11, "HSE06-D3(BJ)": -1.12, "ωB97M-V": -1.06, "spread": "0.15 eV (14%)"}, "loss_by_heat": {"equation": "C₃H₉OSi* + H* → C₃H₁₀OSi", "doubts": ["Some of these results are doubtful; see the notes after them."], "top_eV": {"r²SCAN+rVV10": 1.49, "rev-vdW-DF2": 1.39, "optB88-vdW": 1.46, "HSE06-D3(BJ)": 1.59, "ωB97M-V": 1.52, "spread": "0.20 eV (13%)"}, "reaction_energy_with_the_by_product_in_the_gas_eV": {"r²SCAN+rVV10": 2.16, "rev-vdW-DF2": 1.95, "optB88-vdW": 2.21, "HSE06-D3(BJ)": 2.31, "ωB97M-V": 2.17, "spread": "0.36 eV (17%)"}, "vibrations": "calculated and estimated", "log10_rate_per_molecule_per_second": {"r²SCAN+rVV10": [-5.6, -1.4, 1.1], "rev-vdW-DF2": [-3.7, -0.4, 1.9], "optB88-vdW": [-6.0, -1.5, 1.2], "HSE06-D3(BJ)": [-7.2, -2.5, 0.2], "ωB97M-V": [-5.7, -1.7, 0.8], "spread": [3.5, 2.1, 1.7]}, "notes_on_the_results": {"doubts": ["Its top has no imaginary vibration among the atoms that were moved, so it's very flat, or needs more of the face to move.", "A path with a saddle 0.28 eV lower was passed over, for its poorer product or its other stages.", "The step C₃H₉OSi* + H* → C₃H₁₀OSi uses up a cell's 2 remaining acidic H, so by itself it can take at most 2 of its 4 molecules, and only thins the layer.", "The layer is crowded, in that its weakest molecule gains 0.4 eV less than a lone one in r²SCAN+rVV10. Any one molecule's loss can relieve that, so a fast loss may only thin the layer."]}}, "loss_by_H₂": {"equation": "C₃H₉Si* + H₂ → C₃H₁₀Si + H*", "doubts": ["Some of these results are doubtful; see the notes after them."], "top_eV": {"r²SCAN+rVV10": 2.46, "rev-vdW-DF2": 2.38, "optB88-vdW": 2.44, "HSE06-D3(BJ)": 2.45, "ωB97M-V": 2.59, "spread": "0.21 eV (9%)"}, "reaction_energy_with_the_by_product_in_the_gas_eV": {"rev-vdW-DF2": 1.13, "optB88-vdW": 1.4, "HSE06-D3(BJ)": 1.21, "ωB97M-V": 1.29}, "vibrations": "calculated", "log10_rate_per_molecule_per_second": {"rev-vdW-DF2": [-24.9, -19.4, -15.7], "optB88-vdW": [-25.6, -20.0, -16.1], "HSE06-D3(BJ)": [-25.7, -16.2], "ωB97M-V": [-27.4, -21.4, -17.4]}, "notes_on_the_results": {"doubts": ["The layer is crowded, in that its weakest molecule gains 0.4 eV less than a lone one in r²SCAN+rVV10. Any one molecule's loss can relieve that, so a fast loss may only thin the layer."]}}}}, "precursor_on_a_full_layer": {"TiN(100)": "It wasn't calculated, since this layer isn't shown to stay at any of these temperatures, by any of the methods.", "SiO₂": {"note": "These take the layer as given, though r²SCAN+rVV10 doesn't show it to stay at 350 °C.", "cell": "1.45 nm², with 149 atoms in the slab and its layer, 1×1 k-points and a cutoff of 540 eV", "doubts": ["Some of these results are doubtful; see the notes after them."], "not_searched": ["No attack on the inhibitor was searched, since none of the usual sorts suits it and this precursor.", "The clean face's reaction O–H* + Ru(C₆H₆)(chd) → O–Ru(chd)(C₆H₆·H)* wasn't searched here."], "whole_molecule": {"held_by": "no bond or hydrogen bond, going by distances", "shortest_distances_Å": {"its H to the face's O": 2.42}, "height_of_its_Ru_above_the_undisturbed_layer's_highest_heavy_atom_Å": 1.6, "bader_charge_of_the_bound_molecule_e": 0.01, "binding_energy_eV": {"r²SCAN+rVV10": -0.64, "rev-vdW-DF2": -0.55, "optB88-vdW": -0.85, "HSE06-D3(BJ)": -0.68, "ωB97M-V": -0.77, "spread": "0.30 eV (47%)"}, "vibrations": "estimated", "desorption": {"log10_prefactor_per_second_at_250_C": 17.9, "log10_rate_constant_per_second": {"r²SCAN+rVV10": [11.6, 12.9, "at once"], "rev-vdW-DF2": [12.7, "at once", "at once"], "optB88-vdW": [9.1, 10.8, 11.9], "HSE06-D3(BJ)": [11.1, 12.5, "at once"], "ωB97M-V": [10.1, 11.6, 12.6], "spread": [3.6, null, null]}}}, "fastest_reaction_by_r²SCAN+rVV10_at_250_C": {"equation": "O–H* + Ru(C₆H₆)(chd) → O–Ru(C₆H₆)(chd·H)*", "doubts": ["Some of these results are doubtful; see the notes after them."], "sort": "addition of the face's O–H to its chd ligand and its Ru", "lengths_at_its_top_Å": {"O–H, parting": 1.49, "H–C, forming": 1.66, "Ru–O, forming": 2.32}, "barrier_eV": {"r²SCAN+rVV10": 3.53, "rev-vdW-DF2": 3.61, "optB88-vdW": 3.47, "HSE06-D3(BJ)": 3.77, "ωB97M-V": 3.67, "spread": "0.30 eV (8%)"}, "top_eV": {"r²SCAN+rVV10": 2.89, "rev-vdW-DF2": 3.06, "optB88-vdW": 2.61, "HSE06-D3(BJ)": 3.09, "ωB97M-V": 2.9, "spread": "0.48 eV (17%)"}, "vibrations": "estimated", "log10_prefactor_per_second_at_250_C": 12.5, "notes_on_the_results": {"doubts": ["By r²SCAN+rVV10 at 250 °C its product mostly falls back, so its rate rests on the assumed further step, and would be higher if that is quicker."]}}, "log10_rate_of_the_fastest_reaction_per_site_per_second": {"rev-vdW-DF2": [-45.9, -39.9, -35.8], "optB88-vdW": [-40.1, -35.2, -31.9], "HSE06-D3(BJ)": [-44.3, -38.6, -34.7], "ωB97M-V": [-40.3, -35.4]}, "notes_on_the_results": {"doubts": ["D3's coefficients for Ru switch near these structures, by a step of about 0.12 eV for each such atom, so HSE06-D3(BJ)'s values are less sure."]}}}, "precursor_on_a_layer_with_one_molecule_missing": {"TiN(100)": "It wasn't calculated, since this layer isn't shown to stay at any of these temperatures, by any of the methods.", "SiO₂": {"note": "These take the layer as given, though r²SCAN+rVV10 doesn't show it to stay at 350 °C.", "cell": "1.45 nm², with 137 atoms in the slab and its layer, 1×1 k-points and a cutoff of 540 eV", "not_searched": ["No attack on the inhibitor was searched, since none of the usual sorts suits it and this precursor.", "The clean face's reaction O–H* + Ru(C₆H₆)(chd) → O–Ru(chd)(C₆H₆·H)* wasn't searched here."], "whole_molecule": {"held_by": "no bond or hydrogen bond, going by distances", "shortest_distances_Å": {"its C to an inhibitor's H": 2.61}, "height_of_its_Ru_above_the_undisturbed_layer's_highest_heavy_atom_Å": 0.7, "bader_charge_of_the_bound_molecule_e": 0.01, "binding_energy_eV": {"r²SCAN+rVV10": -0.71, "rev-vdW-DF2": -0.59, "optB88-vdW": -0.91, "HSE06-D3(BJ)": -0.74, "ωB97M-V": -0.82, "spread": "0.32 eV (45%)"}, "vibrations": "estimated", "desorption": {"log10_prefactor_per_second_at_250_C": 17.9, "log10_rate_constant_per_second": {"r²SCAN+rVV10": [10.8, 12.2, 13.1], "rev-vdW-DF2": [12.2, "at once", "at once"], "optB88-vdW": [8.4, 10.2, 11.4], "HSE06-D3(BJ)": [10.4, 11.8, 12.8], "ωB97M-V": [9.5, 11.1, 12.2], "spread": [3.8, null, null]}}}, "fastest_reaction_by_r²SCAN+rVV10_at_250_C": {"equation": "O–H* + Ru(C₆H₆)(chd) → O–Ru(C₆H₆)(chd·H)*", "doubts": ["Some of these results are doubtful; see the notes after them."], "sort": "addition of the face's O–H to its chd ligand and its Ru", "lengths_at_its_top_Å": {"O–H, parting": 2.47, "H–C, forming": 1.12, "Ru–O, forming": 2.95}, "barrier_eV": {"r²SCAN+rVV10": 1.43, "rev-vdW-DF2": 1.48, "optB88-vdW": 1.37, "HSE06-D3(BJ)": 1.55, "ωB97M-V": 1.37, "spread": "0.18 eV (13%)"}, "top_eV": {"r²SCAN+rVV10": 0.72, "rev-vdW-DF2": 0.89, "optB88-vdW": 0.46, "HSE06-D3(BJ)": 0.81, "ωB97M-V": 0.55, "spread": "0.43 eV (60%)"}, "reaction_energy_eV": {"r²SCAN+rVV10": -0.07, "rev-vdW-DF2": 0.18, "optB88-vdW": -0.28, "HSE06-D3(BJ)": 0.1, "ωB97M-V": -0.2, "spread": "0.46 eV"}, "vibrations": "estimated", "log10_prefactor_per_second_at_250_C": 11.6, "notes_on_the_results": {"doubts": ["By r²SCAN+rVV10 at 250 °C its product mostly falls back, so its rate rests on the assumed further step, and would be higher if that is quicker.", "Its saddle wasn't followed down to the reactants and the products."]}}, "log10_rate_of_the_fastest_reaction_per_site_per_second": {"r²SCAN+rVV10": [-16.1, -16.0, -15.9], "rev-vdW-DF2": [-19.0, -18.4, -17.9], "optB88-vdW": [-13.5, -13.9, -14.2], "HSE06-D3(BJ)": [-18.1, -17.6, -17.3], "ωB97M-V": [-14.5, -14.7, -14.8], "spread": [5.5, 4.5, 3.7]}, "other_reactions": [{"equation": "Ru(C₆H₆)(chd) → Ru(C₆H₆)* + chd", "notes_on_the_results": {"doubts": ["It rises to its products, with no saddle.", "In the learned potential its products didn't keep the equation's bonds while they lay together on the surface, so only their energy apart is given."]}}]}}, "comparison": {"about": "These are calculated steps on ideal slabs, and no forecast of whether or where a film grows, even where the methods agree. A rule that we built on such steps called 22 of 50 published cases of selective deposition rightly (44%), where always saying “no selectivity” gets 25. What follows comes from the same states as the rates above. The precursor's uptake is how often an empty site gains it for at least a second. Where the bound molecule stays that long, every collision is assumed to count, less any that a calculated saddle before that state turns back. Otherwise it's the collisions times the chance of its likeliest reaction that leaves its central atom there. It has a range where a product can fall back or carry that atom off, or where the whole molecule, if it ignored its neighbours, would fill most sites but leaves within a second, as the further step that uses that state up takes a second or no time. Where r²SCAN+rVV10 has a by-product leave within that second, its calculated exit is the further step, and gives no range. By our own criterion the inhibitor stays where a lone molecule takes the layer's form within 100 s at 100 Pa, and then can't return to the gas within a second. A form that loses an H to a metal, or an acidic one to a bare metallic nitride's N or a metal's adsorbed O (whose hop to the metal is assumed), stays instead unless it's over 0.2 eV uphill in free energy, with that H adsorbed or gone as H₂ at 0.1 Pa, and always where we lack the H's energy. The layer is then taken to be complete, unless heat removes one of its molecules, or takes one over the top of a scission on a metal (other than a β hydrogen's), within a second, which may only thin it, and the precursor then has no rate. Nor has it where a form that wouldn't last crosses such a top, or loses one of two fragments other than H, sooner than it returns to the gas. Otherwise, where no form stays the surface is taken to be clean, though a few molecules may still break there, and where only another form does, whose layer wasn't calculated, the precursor has no rate. A layer is full by our own cut-off on what a further molecule gains, and a missing molecule's site is as it was before the inhibitor came. Further bonds, cross-links and reactions of a molecule's leftover ligands are left out, and only a few sorts of loss were searched. A form that has given off a by-product is assumed not to return, though on a hydroxylated oxide it might, by taking a neighbouring OH's proton.", "the_inhibitor's_fate": {"TiN(100)": {"r²SCAN+rVV10": ["reacts too slowly to stay", "reacts too slowly to stay", "reacts too slowly to stay"], "rev-vdW-DF2": ["reacts too slowly to stay", "reacts too slowly to stay", "reacts too slowly to stay"], "optB88-vdW": ["reacts too slowly to stay", "reacts too slowly to stay", "reacts too slowly to stay"]}, "SiO₂": {"r²SCAN+rVV10": ["stays", "stays", "is thinned by heat"], "rev-vdW-DF2": ["stays", "stays", "is thinned by heat"], "optB88-vdW": ["stays", "stays", "is thinned by heat"], "HSE06-D3(BJ)": ["stays", "stays", "is thinned by heat"], "ωB97M-V": ["stays", "stays", "is thinned by heat"]}}, "log10_of_the_precursor's_uptake_on_TiN(100)_over_that_on_SiO₂": {"without the inhibitor": {"r²SCAN+rVV10": ["-7.9 to -3.7", "-7.4 to -0.3", "-6.9 to 2.0"], "rev-vdW-DF2": ["-10.3 to -4.3", "-9.3 to -0.8", "-8.4 to 1.6"], "optB88-vdW": ["-6.9 to -5.8", "-6.6 to -2.0", "-6.3 to 0.6"], "spread": [3.4, 2.7, 2.1]}}, "at_250_C": {"the inhibitor": "By r²SCAN+rVV10, on TiN(100) the inhibitor reacts too slowly to stay, and on SiO₂ it stays. On TiN(100) the inhibitor would react in about 10^4.5 s, so a longer dose or a slightly lower barrier would leave some of it. On SiO₂ the inhibitor's own barrier is rough, as its top is no saddle. On SiO₂ heat removes a better-held molecule of the layer in very roughly 10^1 s (C₃H₉OSi* + H* → C₃H₁₀OSi, +2.2 eV), but that uses up the acidic H, and so only thins it. What that leaves can differ from the calculated gap. On SiO₂ one more molecule would still lower the free energy, by about 0.5 eV. On SiO₂ our full layer is denser than most measured trimethylsilyl layers on silica, so a real one may block far less.", "without the inhibitor": "By r²SCAN+rVV10, on TiN(100) the precursor is taken up by reacting (Ru(C₆H₆)(chd) → Ru(chd)* + C₆H₆*, and then C₆H₆ leaves to the gas), at about 10^-3 s⁻¹. On TiN(100) part of that reaction's way has no calculated top, so the rate may be too high. On TiN(100) that reaction may have an easier way than the one that is given, so the rate may be too low. On SiO₂ the precursor is taken up by reacting (O–H* + Ru(C₆H₆)(chd) → O–Ru(C₆H₆)(chd·H)*), at very roughly 10^-3 s⁻¹, or at very roughly 10^4 s⁻¹ if that product, which can fall back, is used up at once. On SiO₂ the top is approximate, so the rate is rough. On SiO₂ that reaction may have an easier way than the one that is given, so the rate may be too low. Its calculated uptake is left undecided between the two by r²SCAN+rVV10 and rev-vdW-DF2, but at least tenfold faster on SiO₂ by optB88-vdW."}}}